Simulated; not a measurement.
{"formula": "Hf4VIr3", "space_group": "I4/mmm", "property": "magnetic moments under pressure", "method": {"name": "r²SCAN, from cells of slightly less and more volume with the shape and atoms relaxed, at 0 K", "program": "dft", "known_error": "In our tests of r²SCAN on three strongly magnetic metals, the net moment's fall with pressure was within 12% of the measured one in two of them, but three times too small in YFe₂, and in 29 crystals whose d ln m/d ln V was 1 or more, another meta-GGA found no magnetic order in half, and typically differed by a factor of two in the rest."}, "notes": ["The values leave out spin–orbit coupling.", "The remaining notes are on the crystal's structure and ground state.", "r²SCAN can give a metal moments that are too large, or that the real one lacks, and can choose the wrong order."], "caution": "The crystal's structure or ground state is in some doubt; see the notes after the results.", "values": {"log_moment_slope_with_log_volume": 3.63, "hydrostatic_bulk_modulus_GPa": 186}, "structure": {"cell": {"a": 4.649, "c": 12.805}, "sites": [["Hf", "8g", 0, 0.5, 0.1252], ["V", "2a", 0, 0, 0], ["Ir", "2b", 0, 0, 0.5], ["Ir", "4e", 0, 0, 0.248]], "relaxed_in": "r²SCAN", "starting_structure": "a calculated one from the Alexandria database"}, "ground_state": {"method": "r²SCAN", "program": "dft", "energy_above_hull_meV_per_atom": 62, "magnetic_order": "ferromagnetic", "kind_of_order_is_decided_in_this_method": false}, "notes_on_the_results": {"notes": ["With 2% less and more volume (steps of 0.02 in ln V), and the shape and atoms relaxed, in the same magnetic order, the pressure changes by +3.89 and −3.56 GPa, which is a bulk modulus of 186 GPa. Each 1% of volume changes a by 0.37% and c by 0.26%.", "The integral of the spin density's size, which is 0.26 μB per atom, changes by −6.77% when squeezed and by +7.74% when stretched, so d ln m/d ln V is 3.63. The net moment changes by −0.136 and +0.124 μB per formula unit.", "The remaining notes are on the crystal's structure and ground state.", "The magnetic order is undecided, since the lowest states are too close to rank with confidence."]}, "run_times": {"this_property": ["r²SCAN relaxation in a fixed cell, 7 runs (8 atoms, 800 k-points, spin-polarised): from 24 s (2 steps) to 78 s (3 steps) on 16 vCPUs (Intel Xeon), summing to 6.2 min."]}}